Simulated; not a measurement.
{"formula": "TaCoP", "space_group": "Pnma", "property": "surface energy and work function", "of": {"face": "(1 0 0)", "terminations": ["Co, with P at 0.46 Å beneath it as cut", "Ta, with Ta at 0.27 Å beneath it as cut"]}, "method": {"name": "r²SCAN on a slab", "program": "dft", "known_error": "In our r²SCAN tests on four faces of Fe and Ni, work functions were 0.25 to 1.0 eV too low, and Fe's mean surface energy matched measurement; other magnets' are untested."}, "notes": ["The slab was started in the crystal's magnetic order, and no other was tried at the face.", "The surface stress is rough: in our test on one face of a metal, it went from 0.8 to 1.9 N/m with the mesh and the thickness.", "The moments are sizes, for each element's outermost atoms, however deep those lie. Each is within a sphere whose radius is about 0.4 of its atom's shortest bond, so a change in that bond at the face changes the value by that alone.", "The cut breaks 24.2 Ta–Co (2.74 to 2.83 Å), 20.2 Ta–P (2.56 to 2.59 Å), 8.1 Co–Co (2.66 Å), 8.1 Co–P (2.25 Å) and 8.1 Ta–Ta (3.23 Å) bonds per nm², for the two new faces together.", "The slab's two sides differ, so its energy and stress are their means, and any pair of numbers is in the order of the terminations.", "The slab is bare and stoichiometric. A learned potential (PET-OMat) chose its cut and starting positions, from which r²SCAN relaxed it, with its middle held. A reconstruction may have been missed, and no other thickness was tried.", "The values leave out spin–orbit coupling.", "The remaining notes are on the crystal's structure and ground state.", "r²SCAN can give a metal moments that are too large, or that the real one lacks, and can choose the wrong order."], "caution": "Some of these results are doubtful; see the notes after them.", "structure": {"cell": {"a": 6.073, "b": 3.566, "c": 6.94}, "sites": [["Ta", "4c", 0.0223, 0.25, 0.1717], ["Co", "4c", 0.1439, 0.25, 0.5656], ["P", "4c", 0.2795, 0.25, 0.8796]], "relaxed_in": "r²SCAN", "starting_structure": "a calculated one from the Materials Project", "slab": {"atoms": 24, "thickness_A": 12.1, "surface_cell": {"a": 3.57, "b": 6.94, "gamma": 90.0}}}, "values": {"mean_surface_energy_J_per_m2": 2.51, "work_function_eV": [4.61, 4.24], "mean_tensile_surface_stress_averaged_over_directions_N_per_m": 2.9, "outer_atoms_move_out_from_slab_middle_A": [{"Co": -0.28}, {"Ta": -0.17}], "moment_within_spheres_of_topmost_atoms_μB": [{"Co": 1.32}, {"Co": 0.27}], "their_moment_within_spheres_in_the_crystal_μB": [{"Co": 0.71}, {"Co": 0.71}]}, "ground_state": {"method": "r²SCAN", "program": "dft", "energy_above_hull_meV_per_atom": 0, "magnetic_order": "ferromagnetic"}, "notes_on_the_results": {"notes": ["Another cut of this face, which the learned potential puts about as low or lower, wasn't calculated to the end or failed a check."]}, "run_times": {"this_property": ["The learned potential PET-OMat, first guess at the structure, which DFT may not use (12 atoms): 9 s on 4 vCPUs (Intel Xeon).", "The learned potential PET-OMat, screening and relaxations of candidate slabs, 3 runs (at most 96 atoms): from 41 s (1 face) to 2.8 min (13 faces) on 16 vCPUs (AMD EPYC), summing to 4.2 min.", "r²SCAN relaxation in a fixed cell, 5 runs (spin-polarised, cell with vacuum): from 70 s (24 atoms, 66 k-points, 6 steps) to 11 min (48 atoms, 33 k-points, 10 steps) on 16 vCPUs (AMD EPYC), summing to 21 min.", "r²SCAN single point, 9 runs (spin-polarised): from 37 s (12 atoms, 1,440 k-points) to 8.7 min (48 atoms, 64 k-points, cell with vacuum) on 16 vCPUs (AMD EPYC), summing to 21 min.", "Together these used 12 vCPU-hours.", "These runs were for 5 cuts of its faces together."]}}